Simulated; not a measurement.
{"formula": "Ag2HfTe3", "space_group": "C2/m", "property": "surface energy and band edges", "of": {"face": "(4 0 -1)", "termination": "Te, with half a plane of Ag at 0.25 Å and Te at 1.25 Å beneath it as cut"}, "method": {"name": "r²SCAN+rVV10 on a slab, with HSE06 for the band edges that are marked so", "program": "dft", "known_error": "In our tests on ten faces, ionisation energies were on average 0.4 eV off in HSE06 and 0.8 in r²SCAN, and up to 1.1 and 1.7 too low (MgO), and seven faces' affinities 0.3 and 0.4 eV off on average, and up to 0.9 and 1.2; the surface energy is untested."}, "notes": ["The cut isn't flat, but goes round some atoms.", "The slab is bare and stoichiometric. A learned potential (PET-OMat) chose its cut and starting positions, from which r²SCAN+rVV10 relaxed it, with its middle held. A reconstruction may have been missed.", "The remaining notes are on the crystal's structure and ground state.", "r²SCAN+rVV10 puts Cu's and Ag's filled d levels too high, so such a compound's gap is typically 0.6 to 1.1 eV too narrow, and can close.", "With spin–orbit coupling a gap in r²SCAN+rVV10 is usually too narrow, so it needn't be nearer the real one than the gap without."], "values": {"surface_energy_J_per_m2": 0.36, "ionisation_energy_eV": 4.97, "electron_affinity_eV": 4.25, "ionisation_energy_hse06_eV": 5.15, "electron_affinity_hse06_eV": 4.09, "gap_at_face_eV": 0.72, "tensile_surface_stress_averaged_over_directions_N_per_m": 0.3, "outer_atoms_move_out_from_slab_middle_A": {"Te": 0.08}}, "structure": {"cell": {"a": 20.942, "b": 4.199, "c": 7.515, "beta": 92.65}, "sites": [["Ag", "4i", 0.0392, 0, 0.1588], ["Ag", "4i", 0.2924, 0, 0.5482], ["Hf", "4i", 0.353, 0, 0.9353], ["Te", "4i", 0.0976, 0, 0.8335], ["Te", "4i", 0.2426, 0, 0.1958], ["Te", "4i", 0.4217, 0, 0.627]], "relaxed_in": "r²SCAN+rVV10", "starting_structure": "a calculated one, made by putting other elements into a structure from the Materials Project or the Crystallography Open Database and relaxing it with the learned potential PET-OMat", "slab": {"atoms": 60, "thickness_A": 21.9, "surface_cell": {"a": 4.2, "b": 18.04, "gamma": 83.3}}}, "ground_state": {"method": "r²SCAN+rVV10", "program": "dft", "energy_above_hull_meV_per_atom": 23, "magnetic_order": "none"}, "notes_on_the_results": {"notes": ["The cut breaks 2.7 Ag–Te (2.87 Å) and 2.7 Hf–Te (3.10 Å) bonds per nm², besides 1.3 Ag–Ag (2.83 Å) contacts, for the two new faces together.", "The values leave out spin–orbit coupling, which takes the crystal's gap from 0.72 to 0.59 eV, and can move both band edges."]}, "run_times": {"this_property": ["The learned potential PET-OMat, first guess at the structure, which DFT may not use (12 atoms): 11 s on 4 vCPUs (AMD EPYC).", "The learned potential PET-OMat, screening and relaxations of candidate slabs, 3 runs (at most 128 atoms): from 31 s (1 face) to 3.8 min (15 faces) on 16 vCPUs, summing to 5.2 min.", "r²SCAN+rVV10 relaxation in a fixed cell (24 atoms, 12 k-points, cell with vacuum, 5 steps): 6.5 min on 4 vCPUs (AMD EPYC 7R43).", "r²SCAN+rVV10 relaxation in a fixed cell, 5 runs (cell with vacuum): from 28 s (24 atoms, 18 k-points, 5 steps) to 5.4 min (60 atoms, 12 k-points, 5 steps) on 16 vCPUs, summing to 8.2 min.", "r²SCAN+rVV10 single point, 4 runs: from 24 s (12 atoms, 112 k-points) to 93 s (24 atoms, 21 k-points, cell with vacuum) on 4 vCPUs, summing to 4.5 min.", "r²SCAN+rVV10 single point, 8 runs: from 8 s (12 atoms, 112 k-points) to 2.1 min (60 atoms, 14 k-points, cell with vacuum) on 16 vCPUs, summing to 5.8 min.", "r²SCAN+rVV10 single point with band energies, 3 runs (cell with vacuum): from 97 s (60 atoms, 14 k-points, bands at 14 k-points) to 3.4 min (36 atoms, 21 k-points, bands at 24 k-points) on 16 vCPUs, summing to 7.0 min.", "r²SCAN+rVV10 single point with band energies, 2 runs (12 atoms, 64 k-points, bands at 1 k-point): 19 to 20 s each on 4 vCPUs (Intel Xeon).", "HSE06 single point with band energies (12 atoms, 64 k-points, bands at 4 k-points): 36 s on 16 vCPUs (AMD EPYC).", "HSE06 single point, 4 runs: from 40 s (12 atoms, 64 k-points) to 2.8 min (24 atoms, 12 k-points, cell with vacuum) on 16 vCPUs, summing to 6.7 min.", "Together these used 9.7 vCPU-hours.", "These runs were for 3 cuts of its faces together."]}}